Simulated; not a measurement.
{"formula": "CuWO4", "space_group": "P-1", "property": "orbital make-up of the electronic states", "method": {"name": "r²SCAN+U (U = 3 eV on Cu and 3 eV on W), with Löwdin's projections of the states", "program": "our DFT code", "known_error": "In our tests on eleven compounds of Cr to Ni, VASP's U, which acts on other orbitals than our DFT code's, gave the d states 1 to 9 points more of the valence edge, in one made the lowest empty state another band's, and moved the d states' centre up by up to 0.4 eV and the anion's p down by up to 0.6 in the five where those were compared, while another choice of orbitals often changes a share by 10 to 60% of itself."}, "notes": ["Our DFT code projects the states on free atoms' orbitals, made orthogonal by Löwdin's method, and our own script averages over energy, so counts and shares are approximate.", "A shell's centre is the mean energy of the middle 80% of its filled states, over all its element's atoms, and its marks are the means around their 10% and 90% points. Its count includes its share of the bonds, so a formally empty shell has one too.", "What a shell has below the lowest energy that is counted, as in the 2s bands of N, O and F, is left out, so its count can be short.", "Energies are from the valence-band top, and states are counted down to −12 eV. A shell may have gaps between its marks, so its centre is a mean and needn't be a level. Weight in a distant band can pull a mark far out, and the centre too.", "The U lowers the filled states of the shell that it acts on and raises the empty ones, so these figures depend on its size.", "The shares of the highest filled and the lowest empty state are means over any states that are degenerate with them. Those within 0.3 eV can differ, since a flatter band nearby can outweigh that state.", "The rest of the states lies in shells that aren't named, such as most elements' outer s, or in no orbital, as between the atoms. Most metals' empty p shells aren't projected on, so their neighbours' counts and shares take in part of that weight.", "These states are calculated without spin–orbit coupling, which would split W 5d.", "The remaining notes are on the crystal's structure and ground state.", "A crystal with this formula and space group has been made, but this one began from another, predicted structure, and needn't have the same arrangement of atoms.", "In our tests on ten oxides and oxychlorides of divalent Cu, the gap in r²SCAN with a U missed measured ones by 0.4 eV on average, and was from 1.0 too narrow to 0.4 too wide.", "r²SCAN+U can choose the wrong magnetic order, or give one to a crystal that really has none."], "caution": "The crystal's structure or ground state is in some doubt; see the notes after the results.", "values": {"filled_shells": {"Cu 3d": {"electrons_per_atom": 9.1, "centre_eV": -3.09, "lower_mark_eV": -5.5, "upper_mark_eV": -1.1}, "W 5d": {"electrons_per_atom": 3.0, "centre_eV": -4.2, "lower_mark_eV": -6.0, "upper_mark_eV": -1.9}, "O 2p": {"electrons_per_atom": 4.9, "centre_eV": -2.71, "lower_mark_eV": -5.5, "upper_mark_eV": -0.5}}, "shares_within_0.3_eV_of_the_valence_band_top_percent": {"O 2p": 76, "Cu 3d": 18, "W 5d": 2, "the rest": 4}, "shares_within_0.3_eV_of_the_conduction_band_bottom_percent": {"Cu 3d": 62, "O 2p": 23, "W 5d": 9, "the rest": 6}, "shares_of_the_highest_filled_state_percent": {"O 2p": 76, "Cu 3d": 20, "W 5d": 1, "the rest": 3}, "shares_of_the_lowest_empty_state_percent": {"Cu 3d": 63, "O 2p": 21, "W 5d": 10, "the rest": 7}}, "structure": {"cell": {"a": 4.916, "b": 5.897, "c": 6.545, "alpha": 74.11, "beta": 91.92, "gamma": 71.17}, "sites": [["Cu", "2i", 0.1528, 0.2911, 0.1913], ["W", "2i", 0.3284, 0.3461, 0.6413], ["O", "2i", 0.0508, 0.2834, 0.4802], ["O", "2i", 0.1548, 0.3784, 0.8837], ["O", "2i", 0.4149, 0.956, 0.2553], ["O", "2i", 0.4509, 0.447, 0.344]], "relaxed_in": "r²SCAN+U (U = 3 eV on Cu and 3 eV on W)", "starting_structure": "a calculated one from the Alexandria database"}, "ground_state": {"method": "r²SCAN+U", "program": "our DFT code", "energy_above_hull_meV_per_atom": 45, "magnetic_order": "antiferromagnetic"}, "notes_on_the_results": {"notes": ["The remaining notes are on the crystal's structure and ground state.", "The crystal lies 45 meV per atom above another structure of this formula, a measured one (COD 2101692) in space group P-1 too but with its atoms arranged differently.", "The electrons with a U may settle in several states, and this is the lowest that a search found in this cell."]}, "run_times": {"this_property": ["Our DFT code, r²SCAN+U single point with density of states (12 atoms, 120 k-points, 1,188-point k-mesh for the density of states, spin-polarised): 2.6 min on 16 vCPUs (AMD EPYC)."]}}